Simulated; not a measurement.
{"formula": "Mn(SCN)2", "space_group": "C2/m", "property": "infrared spectrum", "method": {"name": "r²SCAN+rVV10, from the harmonic vibrations at Γ and the Born charges, with those charges from Berry phases, and with the electronic permittivity in HSE06", "program": "our DFT code", "known_error": "In our tests of r²SCAN on 200 measured infrared and Raman lines of 41 crystals, half of the frequencies were within 1.6% and nine in ten within 7%, soft ones worst, but no intensity was compared with a measurement; none of those tests was on a magnet."}, "notes": ["In our tests HSE06's electronic permittivity was 5% below the measured one in MnO, and 7 to 25% below PBEsol+U's in four oxides.", "By symmetry, the optical modes are 6Ag + 3Bg, seen in Raman spectra alone; and 3Au + 6Bu, seen in infrared spectra alone.", "Only a few kinds of bond are examined in naming a mode's motion, so it may also stretch others.", "The lines are at their harmonic, transverse frequencies. Stability away from Γ wasn't calculated. Intensities are areas, averaged over directions and for a mole of the formula as it's written. A relative one has the largest as 100, and is null where symmetry forbids the line. Brackets give the direction of the field that is absorbed. Only the main shares of the kinetic energy are given.", "The remaining notes are on the crystal's structure and ground state.", "Without a U, the gap in r²SCAN+rVV10 of a compound with moments on an open d shell can be several times too narrow.", "r²SCAN+rVV10 can choose the wrong magnetic order, or give one to a crystal that really has none."], "values": {"infrared_active_lines": 9, "strongest_line_cm-1": 2141, "its_intensity_km_per_mol": 3232, "total_intensity_km_per_mol": 3906, "highest_polar_longitudinal_frequency_cm-1": 2202, "lines": [{"frequency_cm-1": 95, "symmetry": "Au (∥ b)", "relative_intensity": 5, "raman_active": false, "kinetic_energy": "Mn 63%, N 20%"}, {"frequency_cm-1": 121, "symmetry": "Bg", "relative_intensity": null, "raman_active": true, "kinetic_energy": "S 94%", "motion": "shifts SCN groups"}, {"frequency_cm-1": 151, "symmetry": "Bu (⊥ b)", "relative_intensity": 5, "raman_active": false, "kinetic_energy": "Mn 61%, N 23%"}, {"frequency_cm-1": 153, "symmetry": "Ag", "relative_intensity": null, "raman_active": true, "kinetic_energy": "S 42%, N 39%, C 19%", "motion": "shifts SCN groups"}, {"frequency_cm-1": 153, "symmetry": "Bg", "relative_intensity": null, "raman_active": true, "kinetic_energy": "N 78%, C 21%", "motion": "turns SCN groups"}, {"frequency_cm-1": 164, "symmetry": "Au (∥ b)", "relative_intensity": 0, "raman_active": false, "kinetic_energy": "S 52%, N 40%", "motion": "turns SCN groups"}, {"frequency_cm-1": 165, "symmetry": "Ag", "relative_intensity": null, "raman_active": true, "kinetic_energy": "S 89%", "motion": "turns SCN groups"}, {"frequency_cm-1": 192, "symmetry": "Bu (⊥ b)", "relative_intensity": 0, "raman_active": false, "kinetic_energy": "S 54%, N 34%", "motion": "turns SCN groups"}, {"frequency_cm-1": 231, "symmetry": "Ag", "relative_intensity": null, "raman_active": true, "kinetic_energy": "N 51%, S 26%, C 24%", "motion": "shifts SCN groups"}, {"frequency_cm-1": 309, "symmetry": "Bu (⊥ b)", "relative_intensity": 8, "raman_active": false, "kinetic_energy": "Mn 60%, S 23%"}, {"frequency_cm-1": 459, "symmetry": "Au (∥ b)", "relative_intensity": 0, "raman_active": false, "kinetic_energy": "C 72%, N 24%", "motion": "bends SCN groups"}, {"frequency_cm-1": 461, "symmetry": "Bu (⊥ b)", "relative_intensity": 2, "raman_active": false, "kinetic_energy": "C 67%, N 25%", "motion": "bends SCN groups"}, {"frequency_cm-1": 466, "symmetry": "Bg", "relative_intensity": null, "raman_active": true, "kinetic_energy": "C 73%, N 22%", "motion": "bends SCN groups"}, {"frequency_cm-1": 468, "symmetry": "Ag", "relative_intensity": null, "raman_active": true, "kinetic_energy": "C 74%, N 20%", "motion": "bends SCN groups"}, {"frequency_cm-1": 834, "symmetry": "Bu (⊥ b)", "relative_intensity": 0, "raman_active": false, "kinetic_energy": "N 41%, S 36%, C 22%", "motion": "stretches C–S"}, {"frequency_cm-1": 836, "symmetry": "Ag", "relative_intensity": null, "raman_active": true, "kinetic_energy": "N 41%, S 37%, C 22%", "motion": "stretches C–S"}, {"frequency_cm-1": 2134, "symmetry": "Ag", "relative_intensity": null, "raman_active": true, "kinetic_energy": "C 61%, N 39%", "motion": "stretches C–N"}, {"frequency_cm-1": 2141, "symmetry": "Bu (⊥ b)", "relative_intensity": 100, "raman_active": false, "kinetic_energy": "C 60%, N 40%", "motion": "stretches C–N"}]}, "structure": {"cell": {"a": 10.653, "b": 3.846, "c": 6.11, "beta": 103.22}, "sites": [["Mn", "2a", 0, 0, 0], ["C", "4i", 0.2424, 0, 0.7802], ["N", "4i", 0.1419, 0, 0.8273], ["S", "4i", 0.3829, 0, 0.7162]], "relaxed_in": "r²SCAN+rVV10", "starting_structure": "a calculated one from the Open Quantum Materials Database"}, "ground_state": {"method": "r²SCAN+rVV10", "program": "our DFT code", "energy_above_hull_meV_per_atom": 268, "magnetic_order": "antiferromagnetic"}, "repeats": [{"of": "the infrared spectrum", "report": ["Where the record gives no value, any figure that this repeat has for it isn't a value either.", "The force constants were calculated again, by displacements in VASP with r²SCAN+rVV10, on the first calculation's structure, with no atom relaxed again. The highest mode lies at 2159 cm⁻¹. The line at 2141 cm⁻¹ moves to 2159. The strengths rest on Born charges from Berry phases in VASP with r²SCAN+rVV10. The strongest line, at 2159 cm⁻¹ and of symmetry Bu, has 3222 km/mol for each formula unit. All the infrared modes together have 3894, or 31.96 km/mol for each Å³. The strongest has 83% of the whole spectrum's strength."]}], "notes_on_the_results": {"notes": ["The Born charges, as means over directions and each element's atoms, are 2.60 for Mn, 1.06 for C, −1.44 for N and −0.93 for S. A line's dipole needn't follow from the mean Born charges, since their principal values run from 1.70 to 3.64 for Mn, from −0.05 to 3.21 for C, from −3.22 to −0.53 for N and from −1.83 to −0.32 for S."]}, "run_times": {"this_property": ["Our DFT code, r²SCAN+rVV10 finite-difference Γ-point phonons with their ground state (14 atoms, 60 k-points, spin-polarised): 71 s on 16 vCPUs (AMD EPYC).", "Our DFT code, r²SCAN+rVV10 single point with Berry-phase polarisation, 15 runs (14 atoms, 120 k-points, spin-polarised): 4 to 25 s each on 16 vCPUs, summing to 3.1 min.", "Our DFT code, HSE06 single point (14 atoms, 18 k-points, spin-polarised): 11 s on 16 vCPUs (Intel Xeon).", "Our DFT code, HSE06 DFPT permittivity and Born charges with their ground state (14 atoms, 18 k-points, further k-points of its own for the field's response, spin-polarised): 93 s on 32 vCPUs (AMD EPYC).", "Together these used 2.0 vCPU-hours."]}}